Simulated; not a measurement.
{"formula": "Ba3CaSn2", "space_group": "Ibam", "property": "vacancy", "of": {"defect": "Ba vacancy", "site": ["Ba", "4a", 0, 0, 0.25], "charge": 0}, "method": {"name": "r²SCAN supercell, relaxed in a fixed cell", "program": "dft", "known_error": "In 25 pure metals the vacancy's energy was 0.3 eV from the measured one on average and up to 1.1 eV off, and five vacancies other than O's in compounds with a gap were 0.2 to 1.1 eV too low; no alloy or metallic compound was checked, and of magnetic compounds only two oxides, whose O vacancies were 0.3 and 0.9 eV too high."}, "notes": ["It is in a supercell of 60 atoms that repeats every 14.8 Å.", "In the compound the chemical potential of Ba is at most its element's, and wherever it is lower, the vacancy costs less by as much.", "This functional tends to spread holes that may really be localised, with a distortion and a deep level, and no starting structure was made to localise a single one.", "Only the neutral defect was calculated, though in a crystal with a gap a charged one may cost less.", "An element's sites are numbered in the order in which the structure lists them.", "The values leave out spin–orbit coupling."], "caution": "Some of these results are doubtful; see the notes after them.", "structure": {"cell": {"a": 7.947, "b": 17.17, "c": 7.553}, "sites": [["Ba", "4a", 0, 0, 0.25], ["Ba", "8j", 0.2141, 0.3167, 0], ["Ca", "4b", 0.5, 0, 0.25], ["Sn", "8j", 0.2264, 0.6164, 0]], "relaxed_in": "r²SCAN", "starting_structure": "a calculated one from the Alexandria database"}, "values": {"formation_energy_with_its_atom_put_in_its_element_eV": 1.66, "the_same_with_no_atom_moved_eV": 2.22, "element_as": "bcc Ba (space group Im-3m)", "change_of_net_moment_muB": 0.0}, "ground_state": {"method": "r²SCAN", "program": "dft", "energy_above_hull_meV_per_atom": 58, "magnetic_order": "none"}, "notes_on_the_results": {"notes": ["Of the sites that DFT relaxed, the cheapest is Ba1.", "Relaxing moves the nearest atoms: 4 Sn by 0.15 Å outwards on average; 2 Ba by 0.41 Å inwards; 2 Ca by 0.14 Å inwards.", "The crystal's gap in r²SCAN is 0.31 eV, and the vacancy leaves 2.0 holes in the valence band or near it. Electrons or holes crowd the band of so small a cell, and an estimate of that, 0.26 eV, has been taken off the energy. Even so, the vacancy's energy can lie 0.5 eV from a lone one's.", "A learned potential (PET-OMat) gave DFT its first guesses, and found no other low minimum by pushing the atoms around this vacancy. From the undistorted crystal, DFT reached the same energy. Also relaxed: Ba2, 0.56 eV higher (its largest move is Ba's 0.45 Å).", "The remaining notes are on the crystal's structure and ground state.", "In r²SCAN, a gap as narrow as this crystal's is often half the real one, or less."]}, "run_times": {"this_property": ["The learned potential PET-OMat, relaxations of a supercell with a vacancy (59 atoms, 2 defect positions): 46 s on 16 vCPUs (AMD EPYC).", "r²SCAN relaxation in a fixed cell, 5 runs (4 k-points): from 26 s (59 atoms, 4 steps) to 63 s (59 atoms, 6 steps) on 16 vCPUs, summing to 3.6 min.", "r²SCAN single point, 12 runs: from 21 s (59 atoms, 4 k-points) to 3.4 min (59 atoms, 4 k-points, spin-polarised) on 16 vCPUs, summing to 15 min.", "r²SCAN single point (12 atoms, 20 k-points): 10 s on 4 vCPUs (Intel Xeon).", "Together these used 5.2 vCPU-hours.", "Its runs, timed or not, include those on the perfect crystal, but not any shared ones behind its element's energy."]}}